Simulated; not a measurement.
{"formula": "SnTe3", "space_group": "P4/nmm", "property": "band gap", "method": {"name": "HSE06, without phonons or spin–orbit coupling, but for the values that name the coupling", "program": "dft", "known_error": "In our tests HSE06 closed several narrow gaps, of up to 0.3 eV, and an optical one of 0.75 eV. A zero can also be false where the real crystal has a lower symmetry."}, "notes": ["The calculation keeps the crystal's symmetry, so it could miss a gap that needs orbitals or charges to order, or atoms to pair."], "values": {"band_gap_eV": 0.0, "band_gap_with_spin_orbit_eV": 0.0}, "structure": {"origin_choice": 2, "cell": {"a": 4.414, "c": 12.999}, "sites": [["Sn", "2c", 0.25, 0.25, 0.1249], ["Te", "2c", 0.25, 0.25, 0.367], ["Te", "2c", 0.25, 0.25, 0.6301], ["Te", "2c", 0.25, 0.25, 0.8906]], "relaxed_in": "r²SCAN+rVV10", "starting_structure": "a calculated one from the Alexandria database"}, "ground_state": {"method": "r²SCAN+rVV10", "program": "dft", "energy_above_hull_meV_per_atom": 55, "band_gap_eV": 0.0, "band_gap_with_spin_orbit_eV": 0.0, "magnetic_order": "none"}, "notes_on_the_results": {"notes": ["When HSE06 is made self-consistent with spin–orbit coupling, there is still no gap.", "The remaining notes are on the crystal's structure and ground state.", "The crystal's relaxation began in space group P2_1/m with 8 atoms in the primitive cell, and ended within 0.03 Å of the higher symmetry of space group P4/nmm."]}, "run_times": {"this_property": ["HSE06 single point with band energies (8 atoms, 60 k-points, bands at 10 k-points): 30 s on 16 vCPUs (AMD EPYC).", "r²SCAN+SOC single point with band energies (8 atoms, 112 k-points, with a search for the band edges over many further k-points): 22 s on 16 vCPUs (AMD EPYC).", "HSE06+SOC single point with band energies (8 atoms, 60 k-points, bands at 3 k-points): 2.4 min on 32 vCPUs (AMD EPYC).", "r²SCAN single point (8 atoms, 40 k-points): 5 s on 4 vCPUs (AMD EPYC).", "r²SCAN single point (8 atoms, 336 k-points): 10 s on 16 vCPUs (AMD EPYC).", "r²SCAN single point with band energies (8 atoms, 196 k-points, bands at 261 k-points): 12 s on 16 vCPUs (AMD EPYC).", "Together these used 98 vCPU-minutes."]}}